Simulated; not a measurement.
{"formula": "Na2GaAlS4", "space_group": "I-4", "property": "refractive index and optical absorption", "method": {"name": "r²SCAN by independent particles, moved to HSE06's gap, without excitons, local fields, phonons or spin–orbit coupling", "program": "dft", "known_error": "In our tests on 54 crystals with direct gaps over 1.2 eV, it missed the refractive index measured below the gap by 3% on average, while Abbe numbers were about a quarter too high, and absorption near the edge was often only half the measured."}, "notes": ["The remaining notes are on the crystal's structure and ground state.", "The gap in r²SCAN is typically 20 to 30% too narrow, by our tests."], "structure": {"cell": {"a": 6.303, "c": 9.111}, "sites": [["Na", "2a", 0, 0, 0], ["Na", "2c", 0, 0.5, 0.25], ["Ga", "2b", 0, 0, 0.5], ["Al", "2d", 0, 0.5, 0.75], ["S", "8g", 0.1852, 0.2505, 0.6272]], "relaxed_in": "r²SCAN", "starting_structure": "a calculated one from the Open Quantum Materials Database"}, "values": {"refractive_index_at_long_wavelengths": 2.04, "electronic_permittivity": 4.17, "refractive_index_at_589_nm": 2.11, "refractive_index_at_589_nm_by_polarisation": {"across c": 2.12, "along c": 2.09}, "birefringence_at_long_wavelengths": 0.038, "birefringence_at_589_nm": 0.037, "abbe_number": 21, "onset_of_direct_absorption_at_1_per_μm_eV": 4.39, "onset_above_band_gap_eV": 0.11, "onset_of_direct_absorption_at_10_per_μm_eV": 5.02, "direct_absorption_at_589_nm_per_μm": 0, "efficiency_of_an_ideal_solar_cell_0.5_μm_thick_by_direct_absorption_percent": 0.0}, "ground_state": {"method": "r²SCAN", "program": "dft", "energy_above_hull_meV_per_atom": 1, "magnetic_order": "none"}, "notes_on_the_results": {"notes": ["Every transition is moved up by 0.48 eV, which makes the least direct gap 4.28 eV, as in HSE06. That is also its band gap.", "The transition across r²SCAN's least direct gap, at Γ, is allowed: its Kane energy 2|p|²/m is 3.23 eV, as a mean over polarisations (0.00 across c and 9.7 along c).", "Some polarisation reaches 1 per μm at 4.30 eV, and at 4.70 eV all of them do, a spread of 0.41 eV. By axis, it is first reached at 4.70 eV across c and 4.30 eV along c.", "Up to 11 eV, the mean ε₂, smoothed by 0.1 eV, has peaks of 5.1 at 5.2 eV, 7.5 at 6.2 eV and 8.5 at 7.6 eV.", "The onsets share the error of HSE06's gap. In our tests on crystals other than halides to which it gave 4 to 6 eV, HSE06 missed 14 measured band gaps by 0.4 eV on average, nearly always too narrow, and 28 edges of absorption by as much, either way."]}, "run_times": {"this_property": ["HSE06 single point with band energies (8 atoms, 3×3×3 k-mesh, bands at 7 k-points): 18 s on 16 vCPUs (Intel Xeon).", "r²SCAN single point with independent-particle optics (8 atoms, 5×5×5 k-mesh, 64 bands, k·p interpolation between the k-points): 24 s on 4 vCPUs (AMD EPYC).", "r²SCAN single point with independent-particle optics (8 atoms, 5×5×5 k-mesh, 1 k-point for the optics, 18 empty bands): 8 s on 4 vCPUs (AMD EPYC).", "Together these used 6.9 vCPU-minutes."]}}